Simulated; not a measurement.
{"material": "GaAs₀.₉₃₇₅Sb₀.₀₆₂₅/Zn₀.₂₅Cd₀.₇₅S₀.₈₁₂₅Se₀.₁₈₇₅ on Ge(110)", "family": "junctions between semiconductors of different families", "design": {"substrate": "Ge", "face": "110", "first": "GaAs0.9375Sb0.0625", "second": "Zn0.25Cd0.75S0.8125Se0.1875"}, "junction": "GaAs₀.₉₃₇₅Sb₀.₀₆₂₅/Zn₀.₂₅Cd₀.₇₅S₀.₈₁₂₅Se₀.₁₈₇₅ on Ge(110)", "substrate": "Ge", "face": "110", "method": "VASP. Each layer is strained to the substrate's lattice and relaxed in r²SCAN+rVV10. Its band edges are HSE06's, plus the shift that spin–orbit coupling gives the valence edge in r²SCAN. A superlattice of the two, relaxed in r²SCAN, lines them up. An alloy's conduction edge is the centre of its lowest unfolded valley. Its valence edge comes from the centre of its cell's three top levels, split again by the standard three-band formula, with its parents' calculated splitting under this strain and the cell's own strength of spin–orbit coupling.", "check_against_measurements": {"summary": "Against 14 measured junctions between families, the barrier for holes missed by 0.38 eV on average and by up to 0.75. Ten have germanium or its tin alloy as one side, six of them from one laboratory, and all ten steps came out too large in size. Only two join a III–V to a II–VI, and both came out about 0.2 eV too small. The other two, with silicon and copper chloride, came out 0.6 eV too small, and silicon-rich layers were left out of these rules after that was seen. Ten were measured on (001), where the offset depends on the interface's make-up, and all were calculated on (110). Barriers for electrons missed by 0.34 on average, their changes were no better than predicting none, and the gaps weren't scored.", "properties": {"barrier for holes": {"bar": "missed, with values 0.38 eV off on average against a bar of 0.34, though its error in a change is 0.17 where predicting no change has 0.49", "least_change_taken_as_resolved": "0.65 eV"}}, "failed": {"barrier for electrons": "an error in a change of 0.34 eV, against a bar of 0.17 and 0.33 for predicting no change"}}, "limits": "The atoms are at rest and the interfaces abrupt. Each layer is taken as coherent and uniform, whether or not it could be grown so. This method's gaps are mostly too small, by up to about 0.3 eV in cubic III–V compounds, 0.5 in cubic II–VI ones and 0.9 in ZnO, so it can close a narrow gap that is really open. Real interfaces between families mix and dope each other, which is left out. Against the centre of the top levels in cells of 256 atoms, in r²SCAN without spin–orbit coupling, an alloy's valence edge was mostly within 0.04 eV, but up to 0.12 too low in alloys of very unlike anions, whose highest, partly localised level lay up to 0.18 above it. The small cell also mixes the valleys, so the conduction edge can lie 0.3 eV above the cell's lowest level, and is then uncertain by about 0.1.", "definition": "A barrier is the step in energy that a carrier meets in passing from the first layer into the second, as the mean of the superlattice's two interfaces. For electrons it is the second layer's conduction edge less the first's, and for holes the first layer's valence edge less the second's.", "barriers_eV": {"HSE06": {"electrons": -0.404, "holes": 1.244}, "HSE06 with spin–orbit coupling": {"electrons": -0.404, "holes": 1.328}}, "alignment_as_calculated": "of type II, with electrons in the second layer and holes in the first, whose edges lie 0.74 eV apart, though its smaller barrier is near enough to zero for the method's error to change the type", "first_layer": {"material": "GaAs0.9375Sb0.0625", "cell": "one special quasirandom structure of 32 atoms", "unstrained_a_by_Vegards_law_A": 5.68, "mean_strain_in_plane_percent": -0.53, "strain_along_growth_axis_percent": 0.3, "mean_tensile_stress_in_plane_GPa": -0.9, "mean_bond_lengths_A": {"Ga–As": 2.446, "Ga–Sb": 2.57}, "band_gap_eV": {"HSE06": 1.261, "HSE06 with spin–orbit coupling": 1.147}, "HSE06_valleys_above_conduction_edge_eV": {"Γ": [0.0], "L": [0.4, 0.4, 0.31, 0.31], "Δ": [0.65, 0.65, 0.61], "X": [0.7, 0.7, 0.64]}, "splitting_of_top_two_valence_bands_from_its_parents_under_this_strain_eV": 0.041, "small_cells_own_highest_level_above_the_valence_edge_eV": -0.001, "structure_before_relaxing": {"cell_A": [[7.99, 0.0, 0.0], [0.0, 11.3, 0.0], [0.0, 0.0, 8.058]], "symbols": ["Ga", "As", "Ga", "As", "Ga", "As", "Ga", "As", "Ga", "As", "Ga", "As", "Ga", "As", "Ga", "As", "Ga", "As", "Ga", "As", "Ga", "As", "Ga", "As", "Ga", "As", "Ga", "As", "Ga", "As", "Ga", "Sb"], "positions_A": [[0.0, 0.0, 1.007], [0.0, 1.412, 3.022], [1.998, 2.825, 3.022], [1.998, 4.238, 1.007], [0.0, 0.0, 5.036], [0.0, 1.412, 7.051], [1.998, 2.825, 7.051], [1.998, 4.238, 5.036], [0.0, 5.65, 1.007], [0.0, 7.062, 3.022], [1.998, 8.475, 3.022], [1.998, 9.888, 1.007], [0.0, 5.65, 5.036], [0.0, 7.062, 7.051], [1.998, 8.475, 7.051], [1.998, 9.888, 5.036], [3.995, 0.0, 1.007], [3.995, 1.412, 3.022], [5.993, 2.825, 3.022], [5.993, 4.238, 1.007], [3.995, 0.0, 5.036], [3.995, 1.412, 7.051], [5.993, 2.825, 7.051], [5.993, 4.238, 5.036], [3.995, 5.65, 1.007], [3.995, 7.062, 3.022], [5.993, 8.475, 3.022], [5.993, 9.888, 1.007], [3.995, 5.65, 5.036], [3.995, 7.062, 7.051], [5.993, 8.475, 7.051], [5.993, 9.888, 5.036]]}, "structure_after_relaxing": {"cell_A": [[7.99, 0.0, 0.0], [0.0, 11.3, 0.0], [0.0, 0.0, 8.057]], "symbols": ["Ga", "As", "Ga", "As", "Ga", "As", "Ga", "As", "Ga", "As", "Ga", "As", "Ga", "As", "Ga", "As", "Ga", "As", "Ga", "As", "Ga", "As", "Ga", "As", "Ga", "As", "Ga", "As", "Ga", "As", "Ga", "Sb"], "positions_A": [[0.003, 0.001, 1.007], [0.016, 1.435, 3.004], [1.998, 2.853, 3.004], [1.998, 4.236, 1.007], [0.088, 0.082, 5.035], [0.016, 1.435, 7.067], [1.998, 2.853, 7.067], [1.998, 4.234, 5.035], [0.014, 5.629, 1.007], [0.017, 7.033, 3.006], [1.998, 8.479, 3.017], [1.998, 9.885, 1.007], [0.0, 5.65, 5.035], [0.017, 7.033, 7.065], [1.998, 8.479, 7.054], [1.998, 9.886, 5.035], [3.992, 0.001, 1.007], [3.979, 1.435, 3.004], [5.993, 2.831, 3.022], [5.993, 4.233, 1.007], [3.908, 0.082, 5.035], [3.979, 1.435, 7.066], [5.993, 2.831, 7.049], [5.993, 4.235, 5.035], [3.981, 5.629, 1.007], [3.978, 7.033, 3.006], [5.993, 8.4, 2.935], [5.993, 9.881, 1.007], [3.995, 5.65, 5.035], [3.978, 7.033, 7.065], [5.993, 8.4, 7.136], [5.993, 9.884, 5.035]]}}, "second_layer": {"material": "Zn0.25Cd0.75S0.8125Se0.1875", "cell": "one special quasirandom structure of 32 atoms", "unstrained_a_by_Vegards_law_A": 5.788, "mean_strain_in_plane_percent": -2.38, "strain_along_growth_axis_percent": 2.44, "mean_tensile_stress_in_plane_GPa": -2.0, "mean_bond_lengths_A": {"Cd–S": 2.521, "Cd–Se": 2.606, "Zn–S": 2.34, "Zn–Se": 2.439}, "band_gap_eV": {"HSE06": 2.101, "HSE06 with spin–orbit coupling": 2.071}, "HSE06_valleys_above_conduction_edge_eV": {"Γ": [0.0], "L": [1.95, 1.97, 1.61, 1.6], "X": [2.07, 2.07, 1.75], "Δ": [2.17, 2.18, 1.91]}, "splitting_of_top_two_valence_bands_from_its_parents_under_this_strain_eV": 0.081, "small_cells_own_highest_level_above_the_valence_edge_eV": 0.018, "structure_before_relaxing": {"cell_A": [[7.99, 0.0, 0.0], [0.0, 11.3, 0.0], [0.0, 0.0, 8.305]], "symbols": ["Zn", "S", "Zn", "Se", "Cd", "S", "Cd", "S", "Zn", "S", "Cd", "S", "Cd", "S", "Cd", "S", "Zn", "S", "Cd", "S", "Cd", "Se", "Cd", "S", "Cd", "S", "Cd", "S", "Cd", "Se", "Cd", "S"], "positions_A": [[0.0, 0.0, 1.038], [0.0, 1.412, 3.114], [1.998, 2.825, 3.114], [1.998, 4.238, 1.038], [0.0, 0.0, 5.191], [0.0, 1.412, 7.267], [1.998, 2.825, 7.267], [1.998, 4.238, 5.191], [0.0, 5.65, 1.038], [0.0, 7.062, 3.114], [1.998, 8.475, 3.114], [1.998, 9.888, 1.038], [0.0, 5.65, 5.191], [0.0, 7.062, 7.267], [1.998, 8.475, 7.267], [1.998, 9.888, 5.191], [3.995, 0.0, 1.038], [3.995, 1.412, 3.114], [5.993, 2.825, 3.114], [5.993, 4.238, 1.038], [3.995, 0.0, 5.191], [3.995, 1.412, 7.267], [5.993, 2.825, 7.267], [5.993, 4.238, 5.191], [3.995, 5.65, 1.038], [3.995, 7.062, 3.114], [5.993, 8.475, 3.114], [5.993, 9.888, 1.038], [3.995, 5.65, 5.191], [3.995, 7.062, 7.267], [5.993, 8.475, 7.267], [5.993, 9.888, 5.191]]}, "structure_after_relaxing": {"cell_A": [[7.99, 0.0, 0.0], [0.0, 11.3, 0.0], [0.0, 0.0, 8.385]], "symbols": ["Zn", "S", "Zn", "Se", "Cd", "S", "Cd", "S", "Zn", "S", "Cd", "S", "Cd", "S", "Cd", "S", "Zn", "S", "Cd", "S", "Cd", "Se", "Cd", "S", "Cd", "S", "Cd", "S", "Cd", "Se", "Cd", "S"], "positions_A": [[0.024, 0.06, 1.081], [0.096, 1.353, 3.028], [1.968, 2.722, 3.127], [1.878, 4.197, 1.177], [0.011, 0.108, 5.223], [-0.002, 1.259, 7.468], [1.939, 2.852, 7.32], [1.958, 4.026, 5.077], [-0.029, 5.706, 1.07], [-0.012, 6.966, 3.025], [1.951, 8.529, 3.079], [1.982, 10.063, 1.079], [0.025, 5.681, 5.224], [-0.001, 6.939, 7.462], [1.914, 8.592, 7.417], [1.956, 9.829, 5.228], [3.971, 0.01, 1.128], [3.895, 1.395, 3.015], [6.015, 2.792, 3.079], [6.124, 4.306, 1.074], [3.979, 0.014, 5.145], [4.011, 1.286, 7.44], [6.068, 2.879, 7.401], [6.024, 4.127, 5.219], [4.021, 5.658, 1.113], [4.003, 7.094, 3.156], [6.037, 8.557, 3.094], [6.009, 10.108, 1.101], [3.963, 5.563, 5.147], [3.999, 7.044, 7.305], [6.079, 8.62, 7.427], [6.028, 9.866, 5.233]]}}, "superlattice_before_relaxing": {"cell_A": [[7.99, 0.0, 0.0], [0.0, 11.3, 0.0], [0.0, 0.0, 32.883]], "symbols": ["Ga", "As", "Ga", "As", "Ga", "As", "Ga", "As", "Ga", "As", "Ga", "As", "Ga", "As", "Ga", "As", "Ga", "As", "Ga", "As", "Ga", "As", "Ga", "As", "Ga", "As", "Ga", "As", "Ga", "As", "Ga", "Sb", "Ga", "As", "Ga", "As", "Ga", "As", "Ga", "As", "Ga", "As", "Ga", "As", "Ga", "As", "Ga", "As", "Ga", "As", "Ga", "As", "Ga", "As", "Ga", "As", "Ga", "As", "Ga", "As", "Ga", "As", "Ga", "Sb", "Zn", "S", "Zn", "Se", "Cd", "S", "Cd", "S", "Zn", "S", "Cd", "S", "Cd", "S", "Cd", "S", "Zn", "S", "Cd", "S", "Cd", "Se", "Cd", "S", "Cd", "S", "Cd", "S", "Cd", "Se", "Cd", "S", "Zn", "S", "Zn", "Se", "Cd", "S", "Cd", "S", "Zn", "S", "Cd", "S", "Cd", "S", "Cd", "S", "Zn", "S", "Cd", "S", "Cd", "Se", "Cd", "S", "Cd", "S", "Cd", "S", "Cd", "Se", "Cd", "S"], "positions_A": [[0.003, 0.001, 1.007], [0.016, 1.435, 3.004], [1.998, 2.853, 3.004], [1.998, 4.236, 1.007], [0.088, 0.082, 5.035], [0.016, 1.435, 7.067], [1.998, 2.853, 7.067], [1.998, 4.234, 5.035], [0.014, 5.629, 1.007], [0.017, 7.033, 3.006], [1.998, 8.479, 3.017], [1.998, 9.885, 1.007], [0.0, 5.65, 5.035], [0.017, 7.033, 7.065], [1.998, 8.479, 7.054], [1.998, 9.886, 5.035], [3.992, 0.001, 1.007], [3.979, 1.435, 3.004], [5.993, 2.831, 3.022], [5.993, 4.233, 1.007], [3.908, 0.082, 5.035], [3.979, 1.435, 7.066], [5.993, 2.831, 7.049], [5.993, 4.235, 5.035], [3.981, 5.629, 1.007], [3.978, 7.033, 3.006], [5.993, 8.4, 2.935], [5.993, 9.881, 1.007], [3.995, 5.65, 5.035], [3.978, 7.033, 7.065], [5.993, 8.4, 7.136], [5.993, 9.884, 5.035], [0.003, 0.001, 9.064], [0.016, 1.435, 11.061], [1.998, 2.853, 11.061], [1.998, 4.236, 9.064], [0.088, 0.082, 13.092], [0.016, 1.435, 15.123], [1.998, 2.853, 15.123], [1.998, 4.234, 13.092], [0.014, 5.629, 9.064], [0.017, 7.033, 11.063], [1.998, 8.479, 11.074], [1.998, 9.885, 9.064], [0.0, 5.65, 13.092], [0.017, 7.033, 15.122], [1.998, 8.479, 15.111], [1.998, 9.886, 13.092], [3.992, 0.001, 9.064], [3.979, 1.435, 11.061], [5.993, 2.831, 11.078], [5.993, 4.233, 9.064], [3.908, 0.082, 13.092], [3.979, 1.435, 15.123], [5.993, 2.831, 15.106], [5.993, 4.235, 13.092], [3.981, 5.629, 9.064], [3.978, 7.033, 11.063], [5.993, 8.4, 10.992], [5.993, 9.881, 9.064], [3.995, 5.65, 13.092], [3.978, 7.033, 15.122], [5.993, 8.4, 15.193], [5.993, 9.884, 13.092], [0.024, 0.06, 17.195], [0.096, 1.353, 19.141], [1.968, 2.722, 19.24], [1.878, 4.197, 17.29], [0.011, 0.108, 21.337], [7.988, 1.259, 23.582], [1.939, 2.852, 23.434], [1.958, 4.026, 21.19], [7.961, 5.706, 17.183], [7.978, 6.966, 19.138], [1.951, 8.529, 19.192], [1.982, 10.063, 17.192], [0.025, 5.681, 21.337], [7.989, 6.939, 23.576], [1.914, 8.592, 23.53], [1.956, 9.829, 21.341], [3.971, 0.01, 17.241], [3.895, 1.395, 19.128], [6.015, 2.792, 19.193], [6.124, 4.306, 17.187], [3.979, 0.014, 21.258], [4.011, 1.286, 23.553], [6.068, 2.879, 23.515], [6.024, 4.127, 21.332], [4.021, 5.658, 17.226], [4.003, 7.094, 19.27], [6.037, 8.557, 19.207], [6.009, 10.108, 17.215], [3.963, 5.563, 21.261], [3.999, 7.044, 23.418], [6.079, 8.62, 23.54], [6.028, 9.866, 21.347], [0.024, 0.06, 25.58], [0.096, 1.353, 27.526], [1.968, 2.722, 27.625], [1.878, 4.197, 25.675], [0.011, 0.108, 29.722], [7.988, 1.259, 31.967], [1.939, 2.852, 31.819], [1.958, 4.026, 29.575], [7.961, 5.706, 25.568], [7.978, 6.966, 27.523], [1.951, 8.529, 27.577], [1.982, 10.063, 25.577], [0.025, 5.681, 29.722], [7.989, 6.939, 31.961], [1.914, 8.592, 31.915], [1.956, 9.829, 29.726], [3.971, 0.01, 25.626], [3.895, 1.395, 27.513], [6.015, 2.792, 27.577], [6.124, 4.306, 25.572], [3.979, 0.014, 29.643], [4.011, 1.286, 31.938], [6.068, 2.879, 31.899], [6.024, 4.127, 29.717], [4.021, 5.658, 25.611], [4.003, 7.094, 27.655], [6.037, 8.557, 27.592], [6.009, 10.108, 25.6], [3.963, 5.563, 29.646], [3.999, 7.044, 31.803], [6.079, 8.62, 31.925], [6.028, 9.866, 29.732]]}, "superlattice_after_relaxing": {"cell_A": [[7.99, 0.0, 0.0], [0.0, 11.3, 0.0], [0.0, 0.0, 32.883]], "symbols": ["Ga", "As", "Ga", "As", "Ga", "As", "Ga", "As", "Ga", "As", "Ga", "As", "Ga", "As", "Ga", "As", "Ga", "As", "Ga", "As", "Ga", "As", "Ga", "As", "Ga", "As", "Ga", "As", "Ga", "As", "Ga", "Sb", "Ga", "As", "Ga", "As", "Ga", "As", "Ga", "As", "Ga", "As", "Ga", "As", "Ga", "As", "Ga", "As", "Ga", "As", "Ga", "As", "Ga", "As", "Ga", "As", "Ga", "As", "Ga", "As", "Ga", "As", "Ga", "Sb", "Zn", "S", "Zn", "Se", "Cd", "S", "Cd", "S", "Zn", "S", "Cd", "S", "Cd", "S", "Cd", "S", "Zn", "S", "Cd", "S", "Cd", "Se", "Cd", "S", "Cd", "S", "Cd", "S", "Cd", "Se", "Cd", "S", "Zn", "S", "Zn", "Se", "Cd", "S", "Cd", "S", "Zn", "S", "Cd", "S", "Cd", "S", "Cd", "S", "Zn", "S", "Cd", "S", "Cd", "Se", "Cd", "S", "Cd", "S", "Cd", "S", "Cd", "Se", "Cd", "S"], "positions_A": [[-0.001, 0.09, 1.122], [0.015, 1.6, 3.053], [1.991, 3.019, 3.063], [1.983, 4.357, 1.049], [0.084, 0.228, 5.076], [0.015, 1.586, 7.105], [1.997, 3.003, 7.128], [2.0, 4.387, 5.099], [0.01, 5.737, 1.071], [0.019, 7.19, 3.039], [1.99, 8.635, 3.116], [1.982, 10.006, 1.12], [-0.001, 5.796, 5.076], [0.016, 7.19, 7.109], [1.997, 8.634, 7.125], [1.999, 10.044, 5.118], [3.995, 0.044, 1.147], [3.978, 1.601, 3.047], [5.997, 2.987, 3.118], [6.002, 4.374, 1.126], [3.909, 0.239, 5.08], [3.98, 1.587, 7.117], [5.993, 2.98, 7.125], [5.99, 4.387, 5.121], [3.981, 5.696, 1.131], [3.974, 7.196, 3.05], [5.997, 8.55, 2.976], [6.006, 9.998, 1.043], [3.996, 5.804, 5.078], [3.98, 7.196, 7.102], [5.994, 8.563, 7.193], [5.989, 10.033, 5.082], [0.005, 0.161, 9.106], [0.018, 1.616, 11.086], [2.002, 3.029, 11.134], [2.0, 4.394, 9.121], [0.088, 0.251, 13.092], [0.018, 1.505, 15.159], [1.989, 2.903, 15.123], [2.0, 4.411, 13.18], [0.016, 5.789, 9.115], [0.02, 7.185, 11.12], [2.0, 8.629, 11.128], [1.997, 10.042, 9.128], [-0.0, 5.836, 13.178], [0.023, 7.146, 15.254], [1.977, 8.61, 15.097], [1.996, 10.061, 13.123], [3.992, 0.158, 9.118], [3.981, 1.602, 11.109], [5.992, 3.003, 11.137], [5.993, 4.396, 9.123], [3.92, 0.247, 13.136], [3.993, 1.543, 15.189], [6.019, 2.901, 15.083], [5.996, 4.409, 13.154], [3.982, 5.787, 9.089], [3.978, 7.184, 11.084], [5.993, 8.547, 11.055], [5.995, 10.039, 9.129], [4.0, 5.835, 13.129], [3.984, 7.243, 15.119], [6.023, 8.55, 15.239], [6.007, 10.049, 13.147], [0.02, -0.009, 17.056], [0.093, 1.181, 19.089], [1.969, 2.543, 19.194], [1.899, 4.088, 17.271], [0.013, -0.042, 21.303], [7.991, 1.104, 23.545], [1.947, 2.693, 23.377], [1.954, 3.866, 21.133], [7.966, 5.61, 17.14], [7.972, 6.821, 19.13], [1.957, 8.384, 19.067], [2.0, 9.945, 17.04], [0.02, 5.525, 21.313], [7.991, 6.783, 23.535], [1.923, 8.432, 23.443], [1.949, 9.663, 21.244], [3.974, 0.008, 17.063], [3.897, 1.228, 19.079], [6.013, 2.635, 19.086], [6.104, 4.17, 17.059], [3.973, -0.155, 21.207], [4.011, 1.121, 23.499], [6.064, 2.719, 23.44], [6.028, 3.957, 21.243], [4.018, 5.624, 17.1], [4.002, 6.94, 19.241], [6.027, 8.415, 19.143], [5.991, 9.976, 17.125], [3.965, 5.395, 21.221], [3.998, 6.865, 23.39], [6.07, 8.451, 23.471], [6.031, 9.714, 21.287], [0.026, -0.112, 25.541], [0.098, 1.167, 27.496], [1.966, 2.542, 27.555], [1.879, 4.034, 25.621], [0.017, -0.049, 29.729], [7.989, 1.215, 31.941], [1.95, 2.846, 31.852], [1.961, 3.841, 29.505], [7.959, 5.535, 25.518], [7.978, 6.804, 27.466], [1.951, 8.372, 27.529], [1.983, 9.887, 25.511], [0.026, 5.477, 29.64], [7.991, 6.815, 31.851], [1.938, 8.479, 31.932], [1.951, 9.655, 29.693], [3.97, -0.159, 25.571], [3.895, 1.221, 27.458], [6.019, 2.615, 27.51], [6.117, 4.141, 25.51], [3.963, -0.155, 29.597], [3.995, 1.203, 31.866], [6.039, 2.852, 31.945], [6.023, 3.939, 29.657], [4.018, 5.508, 25.609], [4.001, 6.929, 27.666], [6.035, 8.394, 27.521], [6.007, 9.94, 25.53], [3.962, 5.369, 29.646], [3.993, 6.838, 31.848], [6.052, 8.485, 31.843], [6.024, 9.722, 29.647]]}, "run_times": ["r²SCAN+rVV10 relaxation of a strained layer in VASP, 2 runs (32 atoms): 1,062 to 1,706 s each on 16 vCPUs (AMD EPYC).", "r²SCAN and HSE06 levels of a strained layer in VASP, 2 runs (32 atoms): 1,962 to 2,267 s each on 16 vCPUs (AMD EPYC).", "r²SCAN levels of a strained layer, without and with spin–orbit coupling, in VASP, 2 runs (32 atoms): 619 to 910 s each on 16 vCPUs (AMD EPYC).", "r²SCAN relaxation of the superlattice in VASP (128 atoms): 4,839 s on 60 vCPUs (AMD EPYC)."]}